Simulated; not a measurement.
{"formula": "ZnCoF6", "space_group": "R-3", "property": "orbital make-up of the electronic states", "method": {"name": "r²SCAN+U (U = 2.3 eV on Co), with Löwdin's projections of the states", "program": "our DFT code", "known_error": "In our tests on eleven compounds of Cr to Ni, VASP's U, which acts on other orbitals than our DFT code's, gave the d states 1 to 9 points more of the valence edge, in one made the lowest empty state another band's, and moved the d states' centre up by up to 0.4 eV and the anion's p down by up to 0.6 in the five where those were compared, while another choice of orbitals often changes a share by 10 to 60% of itself."}, "notes": ["Our DFT code projects the states on free atoms' orbitals, made orthogonal by Löwdin's method, and our own script averages over energy, so counts and shares are approximate.", "A shell's centre is the mean energy of the middle 80% of its filled states, over all its element's atoms, and its marks are the means around their 10% and 90% points. Its count includes its share of the bonds, so a formally empty shell has one too.", "What a shell has below the lowest energy that is counted, as in the 2s bands of N, O and F, is left out, so its count can be short.", "In our tests against measurement (in arXiv:1505.05245 and arXiv:2007.11150), r²SCAN put the d states of Zn and Cd 1.6 to 3.2 eV too high.", "Energies are from the valence-band top, and states are counted down to −12 eV, or −17 for Zn 3d. A shell may have gaps between its marks, so its centre is a mean and needn't be a level. Weight in a distant band can pull a mark far out, and the centre too.", "The U lowers the filled states of the shell that it acts on and raises the empty ones, so these figures depend on its size.", "The shares of the highest filled and the lowest empty state are means over any states that are degenerate with them. Those within 0.3 eV can differ, since a flatter band nearby can outweigh that state.", "The rest of the states lies in shells that aren't named, such as most elements' outer s, or in no orbital, as between the atoms. Most metals' empty p shells aren't projected on, so their neighbours' counts and shares take in part of that weight.", "The remaining notes are on the crystal's structure and ground state.", "In our tests on five chlorides and bromides, the gap in r²SCAN with a U was up to 1.5 eV too narrow. We have tested no fluoride, whose gap may be several eV too narrow.", "r²SCAN+U can choose the wrong magnetic order, or give one to a crystal that really has none."], "caution": "The crystal's structure or ground state is in some doubt; see the notes after the results.", "values": {"filled_shells": {"Zn 3d": {"electrons_per_atom": 9.9, "centre_eV": -2.79, "lower_mark_eV": -4.6, "upper_mark_eV": -0.7}, "Co 3d": {"electrons_per_atom": 6.7, "centre_eV": -3.55, "lower_mark_eV": -5.6, "upper_mark_eV": -0.4}, "F 2p": {"electrons_per_atom": 5.6, "centre_eV": -2.36, "lower_mark_eV": -5.0, "upper_mark_eV": -0.5}}, "shares_within_0.3_eV_of_the_valence_band_top_percent": {"F 2p": 60, "Co 3d": 21, "Zn 3d": 18, "the rest": 1}, "shares_within_0.3_eV_of_the_conduction_band_bottom_percent": {"Co 3d": 77, "F 2p": 21, "the rest": 1}, "shares_of_the_highest_filled_state_percent": {"F 2p": 56, "Co 3d": 34, "Zn 3d": 9, "the rest": 1}, "shares_of_the_lowest_empty_state_percent": {"Co 3d": 82, "F 2p": 16, "the rest": 1}}, "structure": {"cell": {"a": 4.887, "c": 13.047}, "sites": [["Zn", "3a", 0, 0, 0], ["Co", "3b", 0, 0, 0.5], ["F", "18f", 0.0201, 0.3097, 0.5787]], "relaxed_in": "r²SCAN+U (U = 2.3 eV on Co)", "starting_structure": "a calculated one from the Materials Project"}, "ground_state": {"method": "r²SCAN+U", "program": "our DFT code", "energy_above_hull_meV_per_atom": 0, "magnetic_order": "antiferromagnetic"}, "notes_on_the_results": {"notes": ["The remaining notes are on the crystal's structure and ground state.", "The electrons with a U may settle in several states, and this is the lowest that a search found in this cell."]}, "run_times": {"this_property": ["Our DFT code, r²SCAN+U single point with density of states (16 atoms, 6×6×6 k-mesh, 13×13×13 k-mesh for the density of states, spin-polarised): 38 s on 16 vCPUs (AMD EPYC)."]}}